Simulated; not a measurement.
{"formula": "Ca2MgF6", "space_group": "P4_2/mnm", "property": "electric field gradients and quadrupole couplings", "method": {"name": "r²SCAN", "program": "dft", "known_error": "In our tests on 74 crystals, 83 quadrupole couplings of various elements lay typically 10% from the measured ones, and within 25% four times in five, though small ones can be far off."}, "notes": ["The gradients are for atoms at rest. Vzz is the tensor's principal value of largest size. A coupling is the size of eQVzz/h, for the isotope's tabulated quadrupole moment Q (Stone, IAEA, INDC(NDS)-0833, 2021). A site's number counts its element's sites in the structure's order.", "The remaining notes are on the crystal's structure and ground state.", "The gap of a halide in r²SCAN is typically 25 to 35% too narrow, by our tests."], "caution": "Some of these results are doubtful; see the notes after them.", "values": {"sites": {"Ca": {"Vzz_1e21_V_per_m2": 2.4, "asymmetry": 0.16, "isotope": "43Ca", "quadrupole_coupling_size_MHz": 2.37, "highest_NQR_line_MHz": 0.506}, "Mg": {"Vzz_1e21_V_per_m2": 0.63, "asymmetry": 0.61, "Vzz_axis": "at right angles to c", "isotope": "25Mg", "quadrupole_coupling_size_MHz": 3.03, "highest_NQR_line_MHz": 0.855}, "F1": {"Vzz_1e21_V_per_m2": 3.43, "asymmetry": 0.94}, "F2": {"Vzz_1e21_V_per_m2": 2.55, "asymmetry": 0.79}}}, "structure": {"cell": {"a": 4.995, "c": 10.111}, "sites": [["Ca", "4e", 0, 0, 0.334], ["Mg", "2a", 0, 0, 0], ["F", "4f", 0.2846, 0.2846, 0], ["F", "8j", 0.315, 0.315, 0.349]], "relaxed_in": "r²SCAN", "starting_structure": "a calculated one from the Alexandria database"}, "ground_state": {"method": "r²SCAN", "program": "dft", "energy_above_hull_meV_per_atom": 70, "magnetic_order": "none"}, "notes_on_the_results": {"notes": ["Where the asymmetry is near 1, Vzz's sign and axis say little."]}, "run_times": {"this_property": ["r²SCAN single point with electric field gradients (18 atoms, 144 k-points): 13 s on 4 vCPUs (AMD EPYC)."]}}